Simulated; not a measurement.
{"formula": "RbLiMoCl6", "space_group": "C2", "property": "electric field gradients and quadrupole couplings", "method": {"name": "r²SCAN+U+rVV10 (U = 2.7 eV on Mo)", "program": "dft", "known_error": "In our tests on 74 crystals, none a known magnet or with a U, 83 quadrupole couplings lay typically 10% from the measured ones, but small ones can be far off, and in four salts with nearly degenerate d orbitals Fe's Mössbauer splittings were mostly 1.6 to 3 times too large."}, "notes": ["The gradients are for atoms at rest. Vzz is the tensor's principal value of largest size. A coupling is the size of eQVzz/h, for the isotope's tabulated quadrupole moment Q (Stone, IAEA, INDC(NDS)-0833, 2021). A site's number counts its element's sites in the structure's order.", "The gradients are those of the magnetic state, whose order, uneven filling of the orbitals or slight distortion can give a site a gradient or an asymmetry that the structure's symmetry forbids. Where it makes a site's atoms differ, the largest is given. An NQR line leaves out the hyperfine field of that order, which would split it.", "The remaining notes are on the crystal's structure and ground state.", "r²SCAN+U+rVV10 can choose the wrong magnetic order, or give one to a crystal that really has none.", "With a U, an order of the d orbitals can distort a crystal far more than it really does."], "caution": "The crystal's structure or ground state is in some doubt; see the notes after the results.", "values": {"sites": {"Rb": {"Vzz_1e21_V_per_m2": -3.3, "asymmetry": 0.11, "isotope": "87Rb", "quadrupole_coupling_size_MHz": 10.7, "highest_NQR_line_MHz": 5.34}, "Li": {"Vzz_1e21_V_per_m2": 0.034, "asymmetry": 0.43, "isotope": "7Li", "quadrupole_coupling_size_MHz": 0.033, "highest_NQR_line_MHz": 0.017}, "Mo": {"Vzz_1e21_V_per_m2": -14.8, "asymmetry": 0.04, "isotope": "95Mo", "quadrupole_coupling_size_MHz": 7.86, "highest_NQR_line_MHz": 2.36}, "Cl1": {"Vzz_1e21_V_per_m2": 12.7, "asymmetry": 0.48, "Vzz_axis": "towards a neighbouring Mo", "isotope": "35Cl", "quadrupole_coupling_size_MHz": 25.0, "highest_NQR_line_MHz": 13.0}, "Cl2": {"Vzz_1e21_V_per_m2": 10.8, "asymmetry": 0.5, "Vzz_axis": "towards a neighbouring Mo", "isotope": "35Cl", "quadrupole_coupling_size_MHz": 21.4, "highest_NQR_line_MHz": 11.1}, "Cl3": {"Vzz_1e21_V_per_m2": 12.8, "asymmetry": 0.21, "Vzz_axis": "towards a neighbouring Mo", "isotope": "35Cl", "quadrupole_coupling_size_MHz": 25.3, "highest_NQR_line_MHz": 12.8}}}, "structure": {"cell": {"a": 6.454, "b": 10.971, "c": 7.22, "beta": 91.02}, "sites": [["Rb", "2a", 0, 0, 0], ["Li", "2b", 0, 0.6756, 0.5], ["Mo", "2b", 0, 0.333, 0.5], ["Cl", "4c", 0.1355, 0.4959, 0.6891], ["Cl", "4c", 0.1741, 0.1905, 0.6931], ["Cl", "4c", 0.1968, 0.8229, 0.6952]], "relaxed_in": "r²SCAN+U+rVV10 (U = 2.7 eV on Mo)", "starting_structure": "a calculated one from the Alexandria database"}, "ground_state": {"method": "r²SCAN+U+rVV10", "program": "dft", "energy_above_hull_meV_per_atom": 49, "magnetic_order": "ferromagnetic", "kind_of_order_is_decided_in_this_method": false}, "notes_on_the_results": {"notes": ["By Löwdin's projections, Cl1's p orbital along the axis of Vzz holds 1.69 electrons, and the two across it 1.91 each on average; Cl2's p orbital along the axis of Vzz holds 1.69 electrons, and the two across it 1.88 each on average; Cl3's p orbital along the axis of Vzz holds 1.70 electrons, and the two across it 1.93 each on average. These counts move charge from anions to cations, so they compare only between sites with like neighbours, and to about 0.03 electron. In our tests such counts followed large changes of a gradient, but not always those of about 10%.", "The remaining notes are on the crystal's structure and ground state.", "The crystal's relaxation began in space group P312 with 9 atoms in the primitive cell, and didn't keep that symmetry.", "The magnetic order is undecided, since the lowest states are too close to rank with confidence.", "The gap depends on the order: in r²SCAN+U+rVV10 and on the same k-points, another state, with opposed spins and no net moment, has a gap that is 0.08 eV wider.", "The electrons with a U may settle in several states, and this is the lowest that a search found in this cell.", "The gap in r²SCAN+U+rVV10 may be too narrow, but a U on Mo or W can also open a gap in a crystal that is really a metal."]}, "run_times": {"this_property": ["r²SCAN+U+rVV10 single point with electric field gradients (9 atoms, 192 k-points, spin-polarised): 30 s on 16 vCPUs (Intel Xeon).", "r²SCAN+U+rVV10 single point (9 atoms, 192 k-points, spin-polarised): 40 s on 16 vCPUs (Intel Xeon).", "Together these used 19 vCPU-minutes."]}}